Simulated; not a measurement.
{"formula": "TiTaNiPt", "space_group": "P4mm", "property": "relaxed structure and formation energy", "method": {"name": "r²SCAN", "program": "dft", "known_error": "On alloys and other crystals with few anions or none in our tests, it missed measured formation enthalpies by 0.05 eV per atom and volumes by 1.5% on average. Its competing phases and elements may have used any of our builds. Put on one zero, their energies agreed within 0.13 meV per atom in nine of ten, but about one magnetic run in fifty ended in another state."}, "notes": ["A learned potential took the relaxation's first steps, and DFT finished it. No distortion of lower symmetry was looked for, except any that an order of spins or orbitals brings, so the crystal may be unstable against one.", "The values with spin–orbit coupling rest on a further run, with no atom moved. All the others leave it out.", "The hull is built from a list of measured and predicted phases of these elements, in the same method. Most of those were relaxed by a learned potential and then loosely by DFT, which in a few left the potential's cell as it was.", "In our tests the cohesive energies of 22 transition metals missed by 0.4 eV per atom on average, and a compound carries its elements' errors in proportion.", "The states at the Fermi level are averaged over about 0.1 eV.", "Our list of phases has no other structure of this formula, so none was compared."], "values": {"formation_energy_eV_per_atom": -0.545, "energy_above_hull_meV_per_atom": 102, "cohesive_energy_eV_per_atom": 6.29, "band_gap_eV": 0.0, "states_at_fermi_level_per_eV_per_atom": 0.53, "unenhanced_sommerfeld_coefficient_mJ_per_K2_per_mol_of_atoms": 1.25, "density_g_per_cm3": 13.38, "volume_Å3_per_atom": 14.98, "magnetic_order": "none", "formation_energy_with_spin_orbit_eV_per_atom": -0.542, "band_gap_with_spin_orbit_eV": 0.0, "states_at_fermi_level_with_spin_orbit_per_eV_per_atom": 0.53, "dimensions_of_bonding": 3, "is_polar": true, "nearest_neighbours_Å": {"Ta–Ni": 2.56, "Ti–Pt": 2.63}, "neighbours": {"Ti": "4 Pt at 2.63 Å, 4 Ta at 2.87 Å, 2 Ni at 2.91 and 3.02 Å and 4 Ti at 3.18 Å", "Ta": "4 Ni at 2.56 Å, 2 Pt at 2.77 and 3.16 Å, 4 Ti at 2.87 Å and 4 Ta at 3.18 Å", "Ni": "4 Ta at 2.56 Å, 4 Pt at 2.73 Å and 2 Ti at 2.91 and 3.02 Å", "Pt": "4 Ti at 2.63 Å, 4 Ni at 2.73 Å and 2 Ta at 2.77 and 3.16 Å"}, "shortest_distances_of_other_pairs_Å": {"Ni–Ni": 3.18, "Pt–Pt": 3.18}, "lowest_mixture_of_other_formulas": [{"formula": "TiPt", "space_group": "P2_1/m", "share_of_atoms": 0.5, "formation_energy_eV_per_atom": -1.005, "structure_is_by_analogy": true}, {"formula": "Ta2Ni", "space_group": "I4/mcm", "share_of_atoms": 0.3, "formation_energy_eV_per_atom": -0.253, "structure_is_from": "the Materials Project"}, {"formula": "TaNi3", "space_group": "I4/mmm", "share_of_atoms": 0.2, "formation_energy_eV_per_atom": -0.341, "structure_is_from": "the Materials Project"}], "energy_above_that_mixture_meV_per_atom": 102}, "structure": {"cell": {"a": 3.179, "c": 5.928}, "sites": [["Ti", "1a", 0, 0, 0], ["Ta", "1b", 0.5, 0.5, 0.302], ["Ni", "1a", 0, 0, 0.5094], ["Pt", "1b", 0.5, 0.5, 0.7696]], "relaxed_in": "r²SCAN", "before_relaxation": {"source": "a calculated one from the Alexandria database", "space_group": "P4mm", "cell": {"a": 3.214, "c": 5.925}, "sites": [["Ti", "1a", 0, 0, 0], ["Ta", "1b", 0.5, 0.5, 0.2999], ["Ni", "1a", 0, 0, 0.5079], ["Pt", "1b", 0.5, 0.5, 0.7712]]}}, "notes_on_the_results": {"notes": ["The formation energy is relative to ω-Ti (lower in r²SCAN than its usual form), bcc Ta, ferromagnetic fcc Ni and fcc Pt.", "No lower state came from starting with parallel or opposed spins."]}, "run_times": {"relaxation_and_ground_state": ["The learned potential PET-OMat, first guess at the structure, which DFT may not use (4 atoms): 9 s on 4 vCPUs (Intel Xeon).", "r²SCAN single point, 9 runs: from 7 s (4 atoms, 512 k-points, light settings) to 21 s (8 atoms, 256 k-points, spin-polarised, light settings) on 4 vCPUs (AMD EPYC), summing to 1.9 min.", "r²SCAN relaxation (4 atoms, 648 k-points, 4 steps): 12 s on 4 vCPUs (AMD EPYC).", "r²SCAN relaxation (4 atoms, 3,584 k-points, 6 steps): 16 s on 16 vCPUs (AMD EPYC).", "r²SCAN single point with band energies (4 atoms, 720 k-points, bands at 325 k-points): 14 s on 4 vCPUs (AMD EPYC).", "r²SCAN single point with density of states (4 atoms, 2,250 k-points): 17 s on 4 vCPUs (AMD EPYC).", "r²SCAN+SOC single point with density of states (4 atoms, 2,250 k-points): 21 s on 16 vCPUs (AMD EPYC).", "Together these used 21 vCPU-minutes."]}}